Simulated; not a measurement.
{"formula": "Sr2ScNbO6", "space_group": "C2/m", "property": "elastic stiffness", "method": {"name": "r²SCAN, from the stresses under small strains with the atoms relaxed, at 0 K", "program": "dft", "known_error": "In our tests of r²SCAN on semiconductors and insulators without moments, the bulk modulus was typically 6% from the measured one (167 crystals), and the shear modulus 4%, mostly too high (57)."}, "notes": ["The remaining notes are on the crystal's structure and ground state.", "In a wide-gap oxide of Ti, V, Nb, Ta, Mo or W, the gap in r²SCAN is typically 0 to 15% below the measured edge of absorption, by our tests."], "caution": "Some of these results are doubtful; see the notes after them.", "structure": {"cell": {"a": 9.852, "b": 5.699, "c": 5.731, "beta": 125.46}, "sites": [["Sr", "4i", 0.2498, 0, 0.7438], ["Sc", "2a", 0, 0, 0], ["Nb", "2d", 0, 0.5, 0.5], ["O", "4i", 0.2569, 0, 0.1907], ["O", "8j", 0.0355, 0.2555, 0.2926]], "relaxed_in": "r²SCAN", "starting_structure": "a calculated one from the Open Quantum Materials Database"}, "values": {"bulk_modulus_GPa": null, "shear_modulus_GPa": null, "young_modulus_GPa": null, "poisson_ratio": null, "elastically_stable": null, "elastic_constants_GPa": null, "density_g_per_cm3": 5.18}, "ground_state": {"method": "r²SCAN", "program": "dft", "energy_above_hull_meV_per_atom": 0, "magnetic_order": "none"}, "notes_on_the_results": {"notes": ["A strain of about 1% moves atoms by up to 0.36 Å, too far for the stresses to be taken as linear in it, so there are no reliable elastic constants. The crystal is very soft along that motion, or unstable. Atoms of the site O2, counting that element's sites in the structure's order, move furthest, one of them roughly along [110], under the strain ε₅ = +1.5%, ε₆ = −1.5% (x along a and y in the plane of a and b).", "A linear fit to the stresses all the same gives, in GPa, C₁₁ = 291, C₁₂ = 86.9, C₁₃ = 110, C₂₂ = 286, C₂₃ = 104, C₃₃ = 294, C₄₄ = 45.4, C₅₅ = 71.0, C₆₆ = 53.8, C₁₅ = −23.1, C₂₅ = −2.7, C₃₅ = 6.5, C₄₆ = 18.2 (atoms relaxed under strains of about 1%, x along a and y in the plane of a and b). Hill's mean of those gives a bulk modulus of 163 GPa and a shear modulus of 66.1 GPa. These numbers may be far off, and don't count as results."]}, "run_times": {"this_property": ["r²SCAN relaxation in a fixed cell for the elastic constants, 8 runs (10 atoms, 5×5×5 k-mesh): from 7 s (3 steps) to 26 s (10 steps) on 16 vCPUs (AMD EPYC), summing to 99 s."]}}